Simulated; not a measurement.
{"formula": "Ti3VMo", "space_group": "P2_1/m", "property": "electric field gradients and quadrupole couplings", "method": {"name": "r²SCAN", "program": "dft", "known_error": "In our tests on 74 crystals, none a known magnet or with a U, 83 quadrupole couplings lay typically 10% from the measured ones, but small ones can be far off, and in four salts with nearly degenerate d orbitals Fe's Mössbauer splittings were mostly 1.6 to 3 times too large."}, "notes": ["The gradients are for atoms at rest. Vzz is the tensor's principal value of largest size. A coupling is the size of eQVzz/h, for the isotope's tabulated quadrupole moment Q (Stone, IAEA, INDC(NDS)-0833, 2021). A site's number counts its element's sites in the structure's order.", "The gradients are those of the magnetic state, whose order, uneven filling of the orbitals or slight distortion can give a site a gradient or an asymmetry that the structure's symmetry forbids. Where it makes a site's atoms differ, the largest is given. An NQR line leaves out the hyperfine field of that order, which would split it.", "The remaining notes are on the crystal's structure and ground state.", "r²SCAN can give a metal moments that are too large, or that the real one lacks, and can choose the wrong order."], "caution": "Some of these results are doubtful; see the notes after them.", "values": {"sites": {"Ti1": {"Vzz_1e21_V_per_m2": 1.11, "asymmetry": 0.92, "isotope": "49Ti", "quadrupole_coupling_size_MHz": 6.62, "highest_NQR_line_MHz": 1.29}, "Ti2": {"Vzz_1e21_V_per_m2": 0.88, "asymmetry": 0.11, "isotope": "49Ti", "quadrupole_coupling_size_MHz": 5.24, "highest_NQR_line_MHz": 1.12}, "Ti3": {"Vzz_1e21_V_per_m2": 0.49, "asymmetry": 0.84, "isotope": "49Ti", "quadrupole_coupling_size_MHz": 2.93, "highest_NQR_line_MHz": 0.58}, "V": {"Vzz_1e21_V_per_m2": 0.98, "asymmetry": 0.67, "Vzz_axis": "along b", "isotope": "51V", "quadrupole_coupling_size_MHz": 1.23, "highest_NQR_line_MHz": 0.251}, "Mo": {"Vzz_1e21_V_per_m2": 1.06, "asymmetry": 0.41, "isotope": "95Mo", "quadrupole_coupling_size_MHz": 0.565, "highest_NQR_line_MHz": 0.164}}}, "structure": {"cell": {"a": 5.297, "b": 4.487, "c": 6.967, "beta": 102.2}, "sites": [["Ti", "2e", 0.1673, 0.25, 0.0329], ["Ti", "2e", 0.323, 0.25, 0.4547], ["Ti", "2e", 0.7556, 0.25, 0.2524], ["V", "2e", 0.5739, 0.25, 0.841], ["Mo", "2e", 0.9416, 0.25, 0.6563]], "relaxed_in": "r²SCAN", "starting_structure": "a calculated one from the Alexandria database"}, "ground_state": {"method": "r²SCAN", "program": "dft", "energy_above_hull_meV_per_atom": 8, "magnetic_order": "antiferromagnetic"}, "notes_on_the_results": {"notes": ["By Löwdin's projections, V's d orbitals hold 3.93 electrons, and dxy + dx²−y² − (dxz + dyz)/2 − dz² is +0.03, with z along the axis of Vzz. These counts move charge from anions to cations, so they compare only between sites with like neighbours, and to about 0.03 electron. A positive imbalance makes Vzz more positive, but uneven p orbitals, which aren't counted, often outweigh it.", "At Ti1, Ti2, Ti3 and Mo, a coarser mesh of k-points may change the gradient by up to a quarter, or by 0.04 × 10²¹ V/m² where it is small.", "Where the asymmetry is near 1, Vzz's sign and axis say little."]}, "run_times": {"this_property": ["r²SCAN single point with electric field gradients, 2 runs (20 atoms, spin-polarised): 70 s (288 k-points) and 2.2 min (576 k-points) on 16 vCPUs (AMD EPYC).", "r²SCAN single point (20 atoms, 280 k-points, spin-polarised): 48 s on 16 vCPUs (AMD EPYC).", "Together these used 66 vCPU-minutes."]}}